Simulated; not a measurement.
{"material": "amorphous Hf₅₅Nb₄₀Zr₅ oxide", "family": "amorphous high-κ oxides", "design": {"base": "Hf", "second": "Zr", "second_percent": 5, "third": "Nb", "third_percent": 40, "fourth": null, "fourth_percent": 0, "nitrogen": 0}, "nominal_atomic_percent": {"Hf": 17.19, "Nb": 12.5, "O": 68.75, "Zr": 1.56}, "method": "One cell of this glass, which learned potentials quenched from the melt and DFT then relaxed. One cell's values scatter about the glass's. Springs kept the hot anions from pairing. So fast a quench leaves more disorder than a real glass has, and the composition may really crystallise or unmix. VASP then calculated the cells in r²SCAN+rVV10 at one k-point, without spin. A cell counts as relaxed if no force is over 0.15 eV/Å. A learned potential proposes how the ions follow a strain or a field, and directions in which it slides are pinned. That can leave one cell's modulus a fifth too high. The moduli are Voigt's averages, an upper bound. Neighbours are counted within 1.32 times the cation's usual distance to its three nearest anions, and their means are over the cations. The mean bond length averages each kind of bond's median. The formation energy is from the elements' crystals and molecules, whose runs had their own cutoff and k-meshes, with no correction. The electrons' responses are plain r²SCAN's. The spectrum is of independent electrons on a finer mesh, with the empty bands raised by HSE06's shift. Tauc's line is fitted where α is 30,000 to 200,000 per cm, and no gap is given where it ends well below the cells' lowest transitions. The index is at 633 nm, from ε∞ in a finite field, with that spectrum's dispersion.", "check_against_measurements": {"summary": "Against measurements on dense films and bulk glasses of oxides and oxynitrides, this method's mean error, and its root-mean-square error in a change, were: density 1% low and 5% (45 cases); Young's modulus 18% low and 21% (29 cases); index 1% high and 3% (34 cases); dielectric constant κ 3% low and 37% (76 cases); Tauc gap 13% low and 23% (31 cases, and 1 with no value). Over amorphous materials of all sorts, they were 1% high and 2% for 50 bond lengths, and 1% high and 13% for 53 coordination numbers. No formation energy or thermal conductivity was compared.", "properties": {"density": {"bar": "met", "least_change_taken_as_resolved": "12%"}, "Young's modulus": {"bar": "missed, with an error in a change of 21% (23% among films), against a bar of 11% and 64% for predicting no change", "least_change_taken_as_resolved": "26%"}, "refractive index": {"bar": "missed, with an error in a change of 4.1% among films, against a bar of 3.5% and 19% for predicting no change", "least_change_taken_as_resolved": "7%"}, "dielectric constant κ": {"bar": "missed, with an error in a change of 37% (45% among films), against a bar of 15% and 90% for predicting no change", "least_change_taken_as_resolved": "57%"}, "Tauc gap": {"bar": "missed, with an error in a change of 23%, against a bar of 9% and 39% for predicting no change", "least_change_taken_as_resolved": "26%"}, "mean bond length": {"bar": "missed, with an error in a change of 2.7% among films, against a bar of 2% and 22% for predicting no change", "least_change_taken_as_resolved": "4%"}, "mean coordination number": {"bar": "missed, with an error in a change of 13% (15% among films), against a bar of 10% and 69% for predicting no change", "least_change_taken_as_resolved": "17%"}}}, "atoms_in_the_cell": {"Hf": 17, "Nb": 12, "O": 68, "Zr": 2}, "density_g_per_cm3": 7.263, "youngs_modulus_gpa": 109.235, "mean_coordination": 6.258, "mean_bond_length_angstrom": 2.071, "formation_energy_ev_per_atom": -3.344, "static_dielectric_constant": 26.325, "refractive_index": 2.182, "tauc_gap_ev": 4.25, "bulk_modulus_gpa": 77.051, "shear_modulus_gpa": 43.22, "electronic_dielectric_constant": 4.566, "hse06_gap_between_levels_at_gamma_ev": 3.763, "failures": [], "structure_from_the_learned_potential": {"cubic_cell_side_angstrom": 10.744, "positions_angstrom": {"Hf": [[5.848, 4.737, 10.062], [8.763, 4.321, 4.62], [6.423, 0.39, 4.277], [5.179, 1.895, 9.242], [4.61, 8.656, 2.96], [5.801, 5.555, 2.693], [7.355, 7.164, 5.577], [0.095, 2.331, 7.343], [4.266, 7.666, 9.719], [4.323, 8.632, 6.249], [8.143, 4.675, 7.721], [1.238, 3.066, 4.347], [8.602, 1.476, 9.791], [3.72, 5.771, 4.894], [2.945, 5.308, 1.008], [10.733, 6.984, 6.928], [6.367, 10.047, 0.522]], "Nb": [[0.558, 2.359, 0.939], [9.25, 6.784, 10.018], [9.15, 10.234, 5.351], [3.075, 10.57, 0.375], [0.581, 6.246, 3.322], [5.68, 3.535, 6.214], [2.855, 4.874, 8.325], [0.918, 9.35, 2.87], [4.006, 1.96, 2.312], [7.552, 2.654, 1.601], [2.813, 0.998, 7.323], [8.204, 7.79, 2.27]], "O": [[5.356, 7.257, 4.619], [0.529, 8.649, 7.756], [9.952, 5.772, 8.516], [1.632, 5.86, 7.376], [1.988, 4.949, 4.133], [1.757, 2.049, 6.019], [9.135, 10.418, 8.958], [7.655, 5.39, 9.537], [3.799, 8.541, 8.119], [3.139, 10.325, 6.326], [0.443, 7.085, 4.973], [1.73, 3.353, 8.312], [4.935, 0.818, 0.354], [10.666, 1.197, 10.273], [3.888, 6.298, 2.827], [8.151, 8.442, 4.086], [2.499, 8.574, 3.296], [10.362, 7.951, 2.635], [6.302, 7.466, 2.16], [4.875, 6.039, 0.551], [4.426, 2.079, 7.321], [7.318, 10.552, 6.127], [3.47, 0.656, 9.193], [0.179, 10.124, 4.36], [9.025, 5.87, 6.136], [4.934, 9.806, 4.634], [7.65, 5.859, 3.786], [9.175, 2.913, 8.398], [4.34, 8.96, 0.812], [9.268, 2.882, 0.719], [6.243, 8.268, 6.886], [6.139, 9.964, 2.514], [3.09, 2.36, 3.826], [8.217, 2.98, 3.279], [8.188, 9.033, 0.966], [6.294, 3.536, 8.113], [10.575, 8.013, 10.365], [1.101, 10.332, 1.311], [5.325, 4.497, 4.415], [7.763, 0.824, 0.845], [7.729, 3.379, 6.033], [4.814, 5.967, 8.733], [3.545, 0.019, 2.365], [4.079, 3.783, 1.755], [6.778, 0.528, 9.017], [10.325, 4.721, 3.285], [6.738, 4.394, 1.378], [4.124, 3.62, 9.71], [5.723, 1.995, 5.234], [2.287, 9.251, 10.08], [9.831, 0.849, 6.368], [8.276, 7.878, 8.989], [8.388, 0.339, 3.884], [3.001, 7.329, 5.738], [8.826, 6.357, 1.15], [2.602, 6.073, 9.9], [6.758, 2.758, 10.365], [6.596, 5.521, 6.571], [2.492, 1.713, 0.844], [3.888, 4.541, 6.587], [0.438, 2.11, 2.79], [8.899, 8.536, 6.496], [1.549, 6.483, 1.768], [6.041, 8.82, 9.666], [1.072, 0.642, 8.087], [10.457, 3.526, 5.673], [1.28, 4.005, 0.693], [5.895, 1.855, 2.657]], "Zr": [[0.341, 9.729, 9.343], [7.406, 9.483, 8.059]]}}, "structure_relaxed_by_dft": {"cubic_cell_side_angstrom": 10.741, "positions_angstrom": {"Hf": [[5.864, 4.736, 10.083], [8.754, 4.322, 4.637], [6.41, 0.368, 4.276], [5.196, 1.905, 9.25], [4.599, 8.632, 2.946], [5.784, 5.522, 2.7], [7.328, 7.158, 5.586], [0.082, 2.326, 7.323], [4.278, 7.657, 9.728], [4.288, 8.627, 6.25], [8.147, 4.682, 7.748], [1.206, 3.094, 4.327], [8.599, 1.474, 9.776], [3.695, 5.779, 4.894], [2.96, 5.278, 1.011], [0.004, 6.961, 6.908], [6.385, 10.037, 0.531]], "Nb": [[0.557, 2.293, 0.963], [9.243, 6.803, 10.025], [9.14, 10.213, 5.342], [3.092, 10.586, 0.386], [0.538, 6.232, 3.268], [5.678, 3.536, 6.22], [2.884, 4.865, 8.337], [0.905, 9.397, 2.861], [4.018, 1.972, 2.309], [7.557, 2.642, 1.612], [2.816, 1.07, 7.328], [8.191, 7.756, 2.282]], "O": [[5.338, 7.233, 4.64], [0.532, 8.659, 7.687], [9.953, 5.786, 8.527], [1.638, 5.844, 7.388], [1.979, 4.968, 4.104], [1.744, 2.065, 5.988], [9.122, 10.411, 8.948], [7.665, 5.409, 9.568], [3.74, 8.479, 8.12], [3.226, 10.383, 6.373], [0.381, 7.042, 4.935], [1.774, 3.313, 8.283], [4.962, 0.814, 0.341], [10.673, 1.2, 10.229], [3.888, 6.316, 2.829], [8.151, 8.429, 4.09], [2.48, 8.59, 3.236], [10.367, 7.984, 2.616], [6.292, 7.437, 2.169], [4.875, 6.047, 0.557], [4.44, 2.151, 7.33], [7.292, 10.532, 6.101], [3.464, 0.687, 9.193], [0.183, 10.108, 4.392], [9.007, 5.871, 6.157], [4.914, 9.776, 4.614], [7.645, 5.858, 3.786], [9.175, 2.926, 8.395], [4.339, 8.957, 0.799], [9.288, 2.845, 0.748], [6.21, 8.273, 6.883], [6.158, 9.923, 2.51], [3.057, 2.376, 3.791], [8.185, 2.978, 3.305], [8.168, 8.956, 0.925], [6.3, 3.564, 8.149], [10.559, 8.045, 10.339], [1.111, 10.466, 1.34], [5.314, 4.493, 4.433], [7.783, 0.799, 0.824], [7.716, 3.384, 6.054], [4.82, 5.95, 8.737], [3.603, 0.016, 2.365], [4.176, 3.825, 1.805], [6.779, 0.556, 8.98], [10.331, 4.659, 3.298], [6.779, 4.4, 1.379], [4.12, 3.628, 9.763], [5.718, 1.992, 5.215], [2.249, 9.29, 10.117], [9.806, 0.849, 6.366], [8.261, 7.867, 8.955], [8.382, 0.323, 3.866], [2.942, 7.355, 5.692], [8.894, 6.339, 1.19], [2.604, 6.056, 9.908], [6.762, 2.749, 10.387], [6.588, 5.517, 6.581], [2.555, 1.741, 0.863], [3.892, 4.574, 6.586], [0.41, 2.062, 2.813], [8.87, 8.53, 6.492], [1.543, 6.455, 1.742], [6.028, 8.839, 9.647], [1.073, 0.638, 8.04], [10.439, 3.538, 5.682], [1.308, 3.942, 0.763], [5.917, 1.823, 2.631]], "Zr": [[0.34, 9.746, 9.268], [7.39, 9.478, 8.048]]}}, "run_times": ["melt and quench on the learned potential PET-MAD-S 1.6 (with VASP's single points, to correct its pressure), 6 runs (96 to 103 atoms): 6,189 to 7,467 s each on 4 vCPUs (AMD EPYC).", "r²SCAN+rVV10 relaxation in VASP, 6 runs (96 to 103 atoms): 361 to 1,693 s each on 16 vCPUs (AMD EPYC, Intel Xeon).", "r²SCAN response to a field in VASP, 4 runs (96 to 103 atoms): 2,365 to 3,144 s each on 16 vCPUs (AMD EPYC).", "r²SCAN response to a field in VASP (again, by damped steps, as the Born charges had missed their sum rule) (99 atoms): 2,272 s on 16 vCPUs (Intel Xeon).", "r²SCAN+rVV10 force constants in VASP, 4 runs (96 to 103 atoms): 506 to 964 s each on 16 vCPUs (AMD EPYC, Intel Xeon).", "r²SCAN+rVV10 elastic constants in VASP, 6 runs (96 to 103 atoms): 1,247 to 2,932 s each on 16 vCPUs (AMD EPYC, Intel Xeon).", "HSE06 levels in VASP, 4 runs (96 to 103 atoms): 175 to 349 s each on 16 vCPUs (AMD EPYC, Intel Xeon).", "r²SCAN optical spectrum in VASP, 4 runs (96 to 103 atoms): 988 to 1,386 s each on 16 vCPUs (AMD EPYC, Intel Xeon)."]}